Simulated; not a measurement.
{"formula": "La2Rh3AgSb4", "space_group": "P-4m2", "property": "orbital make-up of the electronic states", "method": {"name": "r²SCAN, with Löwdin's projections of the states", "program": "our DFT code", "known_error": "In our tests on 61 crystals, our DFT code and VASP agreed within 0.05 eV on a centre and 1 point on a share nine times in ten, but another choice of orbitals often changes a share by 10 to 60% of itself, and typically moves a centre by 0.1 eV, or by 0.3 for an early metal's d and 0.7 for a metal's p."}, "notes": ["Our DFT code projects the states on free atoms' orbitals, made orthogonal by Löwdin's method, and our own script averages over energy, so counts and shares are approximate.", "A shell's centre is the mean energy of the middle 80% of its filled states, over all its element's atoms, and its marks are the means around their 10% and 90% points. Its count includes its share of the bonds, so a formally empty shell has one too.", "Energies are from the Fermi level, and states are counted down to −12 eV, or −17 for La 5d, Sb 5s and Sb 5p. A shell may have gaps between its marks, so its centre is a mean and needn't be a level. Weight in a distant band can pull a mark far out, and the centre too.", "Densities of states are of both spins, and are converged to about 5%, except beside narrow peaks and in dips. Those at the Fermi level are averaged over about 0.1 eV, so beside a steep edge they take in its tail.", "The rest of the states lies in shells that aren't named, such as most elements' outer s, or in no orbital, as between the atoms. Most metals' empty p shells aren't projected on, so their neighbours' counts and shares take in part of that weight.", "The d shell of La is wide enough to take in part of the neighbours' states, so its weight in the filled states and at the Fermi level can be too high.", "The f shell of La is empty in the free atom, so its count is mixed in from other states, and its weight in the filled states and at the Fermi level depends much on the projection.", "These states are calculated without spin–orbit coupling, which would split Sb 5p."], "values": {"filled_shells": {"La 5d": {"electrons_per_atom": 2.2, "centre_eV": -2.43, "lower_mark_eV": null, "upper_mark_eV": -0.4}, "La 4f": {"electrons_per_atom": 0.2, "centre_eV": -1.59, "lower_mark_eV": -4.9, "upper_mark_eV": -0.2}, "Rh 4d": {"electrons_per_atom": 8.5, "centre_eV": -2.56, "lower_mark_eV": -4.7, "upper_mark_eV": -0.9}, "Ag 4d": {"electrons_per_atom": 9.8, "centre_eV": -5.5, "lower_mark_eV": -5.9, "upper_mark_eV": -4.0}, "Sb 5s": {"electrons_per_atom": 1.5, "centre_eV": -10.1, "lower_mark_eV": -11.4, "upper_mark_eV": -5.6}, "Sb 5p": {"electrons_per_atom": 3.4, "centre_eV": -3.66, "lower_mark_eV": -5.9, "upper_mark_eV": -0.9}}, "states_at_the_fermi_level_per_eV_per_atom": 0.42, "mean_states_per_eV_per_atom_in_ranges_from_the_fermi_level": {"−1.5 to 0 eV": 0.71, "−0.3 to 0 eV": 0.52, "0 to 0.3 eV": 0.43, "0 to 1.5 eV": 0.39}, "shares_at_the_fermi_level_percent": {"Rh 4d": 36, "Sb 5p": 26, "La 5d": 20, "Sb 5s": 5, "La 4f": 5, "Ag 4d": 2, "the rest": 7}, "states_at_the_fermi_level_per_eV_per_atom_of_its_element": {"La 5d": 0.42, "La 4f": 0.099, "Rh 4d": 0.5, "Ag 4d": 0.064, "Sb 5s": 0.051, "Sb 5p": 0.27}}, "structure": {"cell": {"a": 4.617, "c": 10.539}, "sites": [["La", "2g", 0, 0.5, 0.2506], ["Rh", "1a", 0, 0, 0], ["Rh", "2g", 0, 0.5, 0.6154], ["Ag", "1b", 0.5, 0.5, 0], ["Sb", "1c", 0.5, 0.5, 0.5], ["Sb", "1d", 0, 0, 0.5], ["Sb", "2g", 0, 0.5, 0.8615]], "relaxed_in": "r²SCAN", "starting_structure": "a calculated one from the Alexandria database"}, "ground_state": {"method": "r²SCAN", "program": "our DFT code", "energy_above_hull_meV_per_atom": 37, "magnetic_order": "none"}, "notes_on_the_results": {"notes": ["Part of La 5d lies far down, among the s bands, which pull its lower mark down to −7.7 eV, so that isn't given as a value.", "Within 1.5 eV of the Fermi level the density of states, per eV and atom and averaged over about 0.1 eV, is highest (0.94) at the lower end of that range. Within 1.5 eV of the Fermi level it is lowest (0.30) at +0.90 eV."]}, "run_times": {"this_property": ["Our DFT code, r²SCAN single point with density of states (10 atoms, 256 k-points, 1,372-point k-mesh for the density of states): 36 s on 16 vCPUs (AMD EPYC)."]}}